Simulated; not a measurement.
{"material": "amorphous SiO₂/largely crystalline HfO₂ with an oxide layer of 50% In and 50% Mo", "family": "dipole layers between amorphous silica and largely crystalline hafnia", "design": {"dopant": "Mo", "codopant": "In", "share": 50}, "added_cations_1e14_per_cm2": {"In": 3.63, "Mo": 3.63}, "method": "Learned potentials made this structure. NEP89 quenched the two films, and PET-MAD relaxed them, and then, with every mass set to 25 u, melted the middle of the stack at 5000 K, held it at 3200 K for 4.5 ps, cooled it to 1400 K in 9 ps and then to 100 K, and relaxed it. r²SCAN at 500 eV (PAW, Γ point, dipole correction) then relaxed it for up to 12 steps, towards 0.12 eV/Å. Atoms tagged 0 stayed where the potentials put them, and those tagged 2 moved as one body. The undoped stacks' and crystalline oxides' values were calculated beforehand in the DFT code, with the same PAW files. A threshold shift is the vacuum step of a blank, which is the same stack with a layer of HfO₂, less this stack's.", "check_against_measurements": "This method missed its check: for six elements, differences between mean shifts were 0.32 V off, where 0.25 was allowed and predicting no change gives 0.44. That supports a large change's direction, and not its size. The other quantities are unchecked. No measured shift was compared for In. No measured shift was compared for Mo.", "limits": "There is no silicon channel, gate metal or fixed charge, and the layer was put at the interface by hand. The potentials have no explicit long-range electrostatics. PET-MAD's energies favour large dipoles more than r²SCAN's do, so it probably exaggerates differences between layers. The slab's free faces can set its gap. The melt's height is fixed by an assumed volume for each oxide, which the added thickness mostly repeats.", "note": "This is one small glass. Its step scatters from glass to glass by 0.6 to 1.2 V, depending on the layer, so only the mean of many is a prediction. A state's shares are as the DFT code divides it among the atoms, and another division would give other shares.", "zero_of_the_shifts": "The blank only adds HfO₂ to HfO₂, which should shift nothing, yet its vacuum step lies 0.26 ± 0.05 V from that of the stack with no layer, for an unknown cause. So the zero of these shifts is unsure by about that much, and those from the blank were mostly more negative than the measured ones. This layer's mean shift is negative from the blank and positive from the stack with no layer, so the calculation doesn't show which way it moves a threshold.", "threshold_shift_of_all_cells_V": {"mean": -0.236, "standard_error": 0.079, "cells": 126, "mean_from_the_stack_with_no_layer": 0.022}, "r2SCAN": {"vacuum_step_hafnia_less_silica_eV": -1.582, "slab_gap_eV": 2.306, "highest_filled_state_shares": {"Si": 0.0, "O": 0.95, "Hf": 0.05, "Mo": 0.0, "In": 0.0}, "lowest_empty_state_shares": {"Si": 0.0, "O": 0.38, "Hf": 0.06, "Mo": 0.56, "In": 0.0}, "threshold_shift_V": -0.44, "largest_force_left_eV_per_angstrom": 0.113, "dopants": {"In": {"effective_coordination_number": 4.48, "oxygen_bond_angstrom": 2.1, "share_of_its_oxygens_on_Si": 0.44, "share_of_its_oxygens_on_Hf": 0.5}, "Mo": {"effective_coordination_number": 4.07, "oxygen_bond_angstrom": 1.794, "share_of_its_oxygens_on_Si": 0.12, "share_of_its_oxygens_on_Hf": 0.71}}, "Si_O_Si_bridges": 43, "oxygens_on_one_Si": 10, "O_O_bonds": 0}, "structure_from_the_learned_potentials": {"cell_angstrom": [10.5, 10.5, 30.0], "elements": "Si O Si O Si O Si Si O O O Si O Si O O O Si O O O O Si O Si O O O O Si O O O O O O Si Si Si Si Si O O O O O Si O O O O O O O O O Si O O O Si Si O O O Si O Si O O Si Si O O Hf Hf O O Hf O Hf O O O O Hf Hf O Hf O Hf O O Hf O O O O O Hf O Hf O O O O Hf O O O O Hf O O Hf O O Hf Hf O O Hf O Hf Hf O Hf O O O Hf O O O Hf O O O O O O Hf Hf O O O O O Mo O O O In O In O O O O Mo O In Mo O O In O O O Mo", "tags": "01010000111111011111110110011001001011101000011110000010000101001101001012122112212112211222111221112121111122121111221112221212122122122212122211111111111111111111111111", "positions_angstrom": [[3.743, 9.258, 7.294], [4.349, 3.698, 12.904], [0.996, 9.025, 6.452], [6.516, 4.635, 9.525], [5.669, 6.847, 7.46], [3.729, 0.395, 7.507], [1.188, 6.043, 6.133], [9.689, 3.949, 5.901], [7.699, 9.562, 15.36], [9.305, 10.345, 19.09], [7.884, 3.907, 12.537], [8.729, 1.268, 9.338], [1.288, 7.326, 10.114], [3.15, 4.088, 11.861], [6.398, 7.084, 8.885], [6.514, 9.216, 13.108], [7.88, 1.34, 12.392], [7.91, 8.97, 13.912], [0.391, 4.838, 9.999], [8.985, 0.047, 10.398], [3.724, 2.85, 15.192], [1.837, 3.204, 12.282], [3.985, 4.706, 6.254], [0.015, 1.266, 12.123], [1.284, 1.831, 12.949], [5.349, 4.508, 5.328], [6.988, 3.467, 7.162], [8.675, 2.623, 10.256], [8.459, 4.678, 16.152], [10.188, 5.199, 8.567], [9.614, 4.097, 7.528], [9.137, 9.657, 13.014], [8.946, 6.193, 8.851], [3.477, 3.138, 6.492], [2.432, 5.554, 11.718], [4.702, 2.614, 8.574], [4.89, 2.62, 13.995], [5.124, 10.03, 13.33], [5.346, 3.49, 9.805], [4.295, 1.884, 7.19], [7.615, 2.708, 11.529], [2.595, 9.152, 6.144], [4.532, 5.652, 7.504], [8.241, 4.316, 5.196], [0.747, 9.041, 8.063], [3.942, 4.004, 10.451], [1.045, 5.978, 10.984], [8.587, 7.427, 13.941], [4.589, 9.72, 14.867], [8.18, 1.117, 6.158], [0.695, 7.567, 5.785], [9.844, 1.242, 8.167], [0.072, 10.287, 5.964], [0.232, 5.026, 5.315], [1.916, 9.785, 10.547], [2.716, 5.594, 5.729], [6.854, 4.629, 6.01], [5.634, 1.477, 6.377], [7.288, 1.22, 8.568], [6.098, 3.215, 14.93], [9.772, 1.103, 6.516], [9.152, 0.431, 11.983], [5.046, 8.304, 6.957], [3.22, 8.6, 8.687], [7.511, 6.614, 11.065], [7.406, 6.054, 9.589], [6.85, 6.189, 6.52], [1.739, 8.684, 9.352], [0.929, 5.877, 7.744], [10.278, 2.436, 5.717], [2.49, 9.812, 12.081], [7.044, 1.832, 7.072], [4.096, 9.471, 12.222], [3.081, 3.107, 22.791], [0.354, 1.04, 16.258], [1.833, 6.599, 24.378], [5.936, 4.853, 24.802], [0.989, 1.843, 17.873], [8.07, 9.988, 20.691], [0.686, 4.85, 24.804], [1.833, 3.101, 24.378], [1.801, 1.518, 20.787], [8.331, 3.1, 22.792], [1.812, 7.701, 17.779], [9.5, 4.849, 21.111], [9.744, 8.349, 23.274], [7.083, 3.102, 24.378], [6.948, 2.841, 18.846], [3.149, 3.097, 20.72], [0.688, 8.35, 24.798], [4.495, 8.353, 23.273], [5.61, 10.103, 22.988], [5.397, 6.534, 19.021], [1.484, 6.185, 16.644], [8.835, 1.431, 16.582], [0.688, 1.352, 24.801], [8.33, 6.604, 22.791], [4.354, 4.657, 21.068], [8.304, 5.46, 18.765], [0.14, 8.506, 18.489], [3.129, 4.855, 24.75], [5.328, 8.426, 19.4], [0.359, 6.598, 22.988], [9.446, 1.311, 21.192], [1.236, 9.758, 19.697], [2.507, 0.822, 12.673], [2.929, 10.202, 20.694], [6.936, 1.28, 20.841], [0.361, 3.102, 22.988], [3.079, 10.101, 22.79], [6.112, 2.573, 10.916], [9.746, 4.849, 23.275], [9.439, 8.417, 21.131], [7.025, 4.769, 20.816], [5.553, 1.307, 19.316], [4.075, 10.326, 19.033], [8.38, 1.355, 24.749], [1.832, 10.1, 24.375], [8.379, 6.74, 20.549], [6.704, 10.036, 18.924], [4.311, 1.331, 21.106], [9.746, 1.352, 23.274], [5.937, 1.351, 24.803], [7.081, 6.602, 24.377], [8.093, 3.019, 20.697], [3.13, 8.352, 24.748], [5.617, 4.658, 19.426], [3.129, 1.353, 24.743], [4.154, 8.586, 21.007], [8.377, 4.853, 24.746], [4.495, 4.853, 23.274], [6.922, 8.202, 20.71], [8.38, 8.352, 24.75], [8.329, 10.103, 22.792], [0.256, 1.194, 19.584], [5.609, 3.102, 22.989], [3.08, 6.602, 22.791], [5.938, 8.354, 24.801], [0.864, 1.856, 14.516], [0.357, 10.1, 22.988], [1.625, 4.305, 20.067], [4.497, 1.352, 23.272], [7.083, 10.102, 24.379], [5.609, 6.604, 22.987], [0.356, 4.74, 17.666], [4.675, 8.606, 17.328], [8.6, 7.948, 18.49], [7.05, 7.045, 16.494], [0.064, 4.766, 19.418], [1.479, 6.47, 14.785], [10.009, 7.006, 16.582], [5.389, 0.995, 17.072], [8.162, 9.888, 17.278], [4.669, 5.679, 14.933], [0.272, 7.642, 13.698], [4.322, 2.977, 19.088], [10.426, 6.27, 12.148], [5.215, 1.161, 13.407], [10.383, 9.675, 16.816], [4.244, 10.152, 16.601], [10.492, 6.585, 19.602], [7.402, 2.921, 16.605], [8.417, 6.235, 17.057], [9.67, 3.064, 19.37], [2.562, 0.078, 16.528], [8.407, 5.801, 12.607], [5.812, 4.426, 17.227], [3.064, 4.909, 17.014], [1.605, 8.921, 13.04], [4.464, 4.412, 16.007]]}, "structure_after_r2SCAN": {"cell_angstrom": [10.5, 10.5, 30.0], "elements": "Si O Si O Si O Si Si O O O Si O Si O O O Si O O O O Si O Si O O O O Si O O O O O O Si Si Si Si Si O O O O O Si O O O O O O O O O Si O O O Si Si O O O Si O Si O O Si Si O O Hf Hf O O Hf O Hf O O O O Hf Hf O Hf O Hf O O Hf O O O O O Hf O Hf O O O O Hf O O O O Hf O O Hf O O Hf Hf O O Hf O Hf Hf O Hf O O O Hf O O O Hf O O O O O O Hf Hf O O O O O Mo O O O In O In O O O O Mo O In Mo O O In O O O Mo", "tags": "01010000111111011111110110011001001011101000011110000010000101001101001012122112212112211222111221112121111122121111221112221212122122122212122211111111111111111111111111", "positions_angstrom": [[3.743, 9.258, 7.294], [4.338, 3.723, 12.856], [0.996, 9.025, 6.452], [6.523, 4.637, 9.505], [5.669, 6.847, 7.46], [3.729, 0.395, 7.507], [1.188, 6.043, 6.133], [9.689, 3.949, 5.901], [7.679, 9.585, 15.309], [9.273, 10.349, 19.048], [7.929, 3.906, 12.51], [8.725, 1.263, 9.328], [1.268, 7.356, 10.115], [3.144, 4.125, 11.819], [6.398, 7.084, 8.885], [6.517, 9.249, 13.044], [7.881, 1.351, 12.371], [7.899, 8.991, 13.864], [0.394, 4.85, 10.002], [8.981, 0.043, 10.391], [3.735, 2.831, 15.134], [1.818, 3.262, 12.251], [3.985, 4.706, 6.254], [0.01, 1.301, 12.096], [1.281, 1.879, 12.909], [5.349, 4.508, 5.328], [6.988, 3.467, 7.162], [8.682, 2.622, 10.239], [8.411, 4.69, 16.11], [10.188, 5.199, 8.567], [9.614, 4.097, 7.528], [9.151, 9.69, 13.005], [8.946, 6.193, 8.851], [3.477, 3.138, 6.492], [2.442, 5.598, 11.692], [4.702, 2.614, 8.574], [4.902, 2.65, 13.938], [5.132, 10.065, 13.273], [5.347, 3.506, 9.791], [4.295, 1.884, 7.19], [7.619, 2.715, 11.503], [2.595, 9.152, 6.144], [4.532, 5.652, 7.504], [8.241, 4.316, 5.196], [0.747, 9.041, 8.063], [3.938, 4.035, 10.414], [1.045, 6.004, 10.971], [8.577, 7.461, 13.895], [4.6, 9.756, 14.812], [8.18, 1.117, 6.158], [0.695, 7.567, 5.785], [9.844, 1.242, 8.167], [0.072, 10.287, 5.964], [0.232, 5.026, 5.315], [1.902, 9.81, 10.533], [2.716, 5.594, 5.729], [6.854, 4.629, 6.01], [5.634, 1.477, 6.377], [7.288, 1.22, 8.568], [6.102, 3.244, 14.866], [9.772, 1.103, 6.516], [9.157, 0.452, 11.964], [5.046, 8.304, 6.957], [3.22, 8.6, 8.687], [7.528, 6.614, 11.059], [7.411, 6.056, 9.581], [6.85, 6.189, 6.52], [1.739, 8.7, 9.347], [0.929, 5.877, 7.744], [10.278, 2.436, 5.717], [2.492, 9.868, 12.057], [7.044, 1.832, 7.072], [4.09, 9.503, 12.18], [3.047, 3.109, 22.731], [0.346, 1.033, 16.194], [1.798, 6.601, 24.318], [5.902, 4.856, 24.742], [0.952, 1.835, 17.81], [8.036, 9.986, 20.638], [0.652, 4.852, 24.744], [1.799, 3.103, 24.318], [1.782, 1.531, 20.706], [8.297, 3.103, 22.732], [1.779, 7.688, 17.744], [9.47, 4.841, 21.057], [9.71, 8.351, 23.214], [7.049, 3.104, 24.318], [6.933, 2.844, 18.802], [3.12, 3.108, 20.659], [0.654, 8.352, 24.738], [4.461, 8.355, 23.213], [5.576, 10.105, 22.928], [5.328, 6.534, 18.95], [1.459, 6.194, 16.582], [8.818, 1.436, 16.535], [0.654, 1.354, 24.741], [8.296, 6.607, 22.731], [4.324, 4.659, 21.01], [8.25, 5.47, 18.72], [0.118, 8.497, 18.456], [3.095, 4.857, 24.69], [5.287, 8.419, 19.332], [0.324, 6.6, 22.928], [9.418, 1.316, 21.13], [1.209, 9.762, 19.652], [2.518, 0.893, 12.607], [2.906, 10.214, 20.634], [6.905, 1.279, 20.788], [0.326, 3.104, 22.927], [3.045, 10.103, 22.73], [6.109, 2.595, 10.912], [9.711, 4.852, 23.215], [9.4, 8.419, 21.064], [6.984, 4.77, 20.772], [5.525, 1.314, 19.259], [4.038, 10.339, 18.965], [8.346, 1.357, 24.689], [1.797, 10.102, 24.315], [8.337, 6.731, 20.504], [6.672, 10.035, 18.868], [4.288, 1.337, 21.047], [9.711, 1.354, 23.214], [5.903, 1.354, 24.743], [7.047, 6.604, 24.317], [8.07, 3.029, 20.641], [3.096, 8.354, 24.688], [5.586, 4.672, 19.373], [3.095, 1.356, 24.683], [4.12, 8.593, 20.937], [8.343, 4.855, 24.686], [4.461, 4.855, 23.214], [6.886, 8.197, 20.634], [8.346, 8.354, 24.69], [8.295, 10.105, 22.732], [0.23, 1.193, 19.526], [5.575, 3.104, 22.929], [3.046, 6.604, 22.731], [5.904, 8.357, 24.74], [0.866, 1.899, 14.475], [0.322, 10.103, 22.928], [1.608, 4.327, 19.998], [4.463, 1.354, 23.212], [7.049, 10.104, 24.319], [5.575, 6.606, 22.926], [0.323, 4.757, 17.605], [4.629, 8.618, 17.271], [8.567, 7.956, 18.415], [7.024, 7.058, 16.443], [0.036, 4.766, 19.356], [1.492, 6.532, 14.732], [9.978, 7.007, 16.512], [5.36, 1.012, 17.019], [8.153, 9.896, 17.226], [4.614, 5.661, 14.917], [0.271, 7.712, 13.66], [4.295, 2.981, 19.032], [10.438, 6.291, 12.15], [5.226, 1.192, 13.343], [10.368, 9.674, 16.77], [4.221, 10.169, 16.545], [10.446, 6.584, 19.572], [7.369, 2.918, 16.547], [8.389, 6.247, 17.012], [9.659, 3.072, 19.319], [2.534, 0.092, 16.449], [8.428, 5.806, 12.596], [5.783, 4.407, 17.182], [3.006, 4.892, 16.989], [1.603, 9.031, 13.07], [4.408, 4.396, 15.991]]}, "run_times": ["melt and quench of 2 cells with the learned potential PET-MAD, 64 runs (170 atoms): 1,964 to 9,350 s each on 4 vCPUs (AMD EPYC, Intel Xeon).", "r²SCAN relaxation, 128 runs (170 atoms): 116 to 1,309 s each on 16 vCPUs (AMD EPYC, Intel Xeon).", "HSE06 single point, 4 runs (170 atoms): 805 to 995 s each on 16 vCPUs (Intel Xeon)."]}